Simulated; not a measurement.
{"formula": "Na3Li2SbO5", "space_group": "C2/m", "property": "effective masses", "method": {"name": "r²SCAN without spin–orbit coupling or phonons, as the bare bands' conductivity masses, averaged over each edge's carriers at 300 K", "program": "The DFT code and BoltzTraP2 26.3.1", "known_error": "We have no test on bands as narrow as its holes', whose masses depend strongly on the functional, and whose real carriers often hop as small polarons, while in our tests the electrons' masses of 12 semiconductors were 8% off HSE06's."}, "notes": ["A carrier's mass is the harmonic mean over directions.", "The distance to the next band is the least at one k-point, among the states within 0.1 eV of the edge.", "Coordinates of k are in the reciprocal axes of the conventional cell.", "The remaining notes are on the crystal's structure and ground state.", "The gap in r²SCAN is typically 20 to 30% too narrow, by our tests."], "values": {"electron_mass_mₑ": 0.44, "electron_masses_by_direction_mₑ": {"at 8° from c": 0.4, "along b": 0.43, "at 8° from the normal to the bc plane": 0.48}, "electron_density_of_states_mass_mₑ": 0.43, "effective_density_of_conduction_states_at_300_K_per_cm3": 7.1e+18, "conduction_bottom_at": "Γ", "distance_to_the_next_conduction_band_eV": 2.37, "hole_mass_mₑ": 5.5, "hole_masses_by_direction_mₑ": {"along b": 2.2, "at 9° from the normal to the bc plane": 19, "at 9° from c": 32}, "hole_density_of_states_mass_mₑ": 16, "effective_density_of_valence_states_at_300_K_per_cm3": 1.7e+21, "valence_top_at": "near k = (0, 0.43, 0.5)", "distance_to_the_next_valence_band_eV": 0.0}, "structure": {"cell": {"a": 10.134, "b": 4.226, "c": 6.348, "beta": 107.93}, "sites": [["Na", "2a", 0, 0, 0], ["Na", "4i", 0.2996, 0, 0.1646], ["Li", "4i", 0.3086, 0, 0.6125], ["Sb", "2c", 0, 0, 0.5], ["O", "2d", 0, 0.5, 0.5], ["O", "4i", 0.1447, 0, 0.3517], ["O", "4i", 0.1484, 0, 0.7898]], "relaxed_in": "r²SCAN", "starting_structure": "a calculated one, made by putting other elements into a structure from the Materials Project or the Crystallography Open Database and relaxing it with the learned potential PET-OMat"}, "ground_state": {"method": "r²SCAN", "program": "dft", "energy_above_hull_meV_per_atom": 49, "magnetic_order": "none"}, "run_times": {"this_property": ["r²SCAN single point with band energies, 2 runs (11 atoms, 72 k-points): 5 s (bands at 1 k-point) and 13 s (bands at 128 k-points) on 4 vCPUs (Intel Xeon).", "r²SCAN single point with band energies, 4 runs (11 atoms, 72 k-points): from 3 s (bands at 320 k-points) to 9 s (bands at 265 k-points) on 16 vCPUs, summing to 23 s.", "BoltzTraP2, band interpolation and Boltzmann transport (11 atoms, 4 bands, 656 irreducible k-points): 10 s on 4 vCPUs (Intel Xeon).", "Together these used 8.0 vCPU-minutes."]}}